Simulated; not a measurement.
{"formula": "ZrMn6Sn4Ge2", "space_group": "P6/mmm", "property": "relaxed structure and formation energy", "method": {"name": "r²SCAN", "program": "dft", "known_error": "On magnetic metals in our tests, it missed measured formation enthalpies by 0.08 eV per atom and volumes by 2% on average. Its competing phases and elements may have used any of our builds. Put on one zero, their energies agreed within 0.13 meV per atom in nine of ten, but about one magnetic run in fifty ended in another state."}, "notes": ["A learned potential took the relaxation's first steps, and DFT finished it. No distortion of lower symmetry was looked for, except any that an order of spins or orbitals brings, so the crystal may be unstable against one.", "The values with spin–orbit coupling rest on a further run, with no atom moved and the spins started along c. All the others leave it out.", "The hull is built from a list of measured and predicted phases of these elements, in the same method. Most of those were relaxed by a learned potential and then loosely by DFT, which in a few left the potential's cell as it was.", "In our tests the cohesive energies of 22 transition metals missed by 0.4 eV per atom on average, and a compound carries its elements' errors in proportion.", "The states at the Fermi level are averaged over about 0.1 eV.", "A label such as Sn1 counts that element's sites, in the structure's order.", "Our list of phases has no other structure of this formula, so none was compared.", "r²SCAN puts grey tin, the reference for Sn, about 0.1 eV per atom too far below white tin, the metal (against the real difference in Mehl et al., arXiv:2010.07168). So a metal's formation energy can be about 0.1 eV too high for each Sn atom, as our fit to measured intermetallics also finds, with a wide scatter. That changes its energy above the hull only where elemental Sn is a competing phase.", "r²SCAN can give a metal moments that are too large, or that the real one lacks, and can choose the wrong order.", "r²SCAN's large moments on Mn made several metals' volumes over 5% too large in our tests."], "structure": {"cell": {"a": 5.432, "c": 8.771}, "sites": [["Zr", "1a", 0, 0, 0], ["Mn", "6i", 0.5, 0, 0.2287], ["Sn", "2d", "1/3", "2/3", 0.5], ["Sn", "2e", 0, 0, 0.3309], ["Ge", "2c", "1/3", "2/3", 0]], "relaxed_in": "r²SCAN", "before_relaxation": {"source": "a guess, made by putting other elements into another crystal's structure, and relaxing or resizing it with learned potentials", "space_group": "P6/mmm", "cell": {"a": 5.455, "c": 8.787}, "sites": [["Zr", "1a", 0, 0, 0], ["Mn", "6i", 0.5, 0, 0.2293], ["Sn", "2d", "1/3", "2/3", 0.5], ["Sn", "2e", 0, 0, 0.3312], ["Ge", "2c", "1/3", "2/3", 0]]}}, "values": {"formation_energy_eV_per_atom": -0.196, "energy_above_hull_meV_per_atom": 34, "cohesive_energy_eV_per_atom": 3.72, "band_gap_eV": 0.0, "states_at_fermi_level_per_eV_per_atom": 0.8, "unenhanced_sommerfeld_coefficient_mJ_per_K2_per_mol_of_atoms": 1.88, "density_g_per_cm3": 7.71, "volume_Å3_per_atom": 17.24, "magnetic_order": "antiferromagnetic", "kind_of_order_is_decided_in_this_method": true, "net_moment_μB_per_formula_unit": 0.0, "formation_energy_with_spin_orbit_eV_per_atom": -0.196, "band_gap_with_spin_orbit_eV": 0.0, "states_at_fermi_level_with_spin_orbit_per_eV_per_atom": 0.79, "dimensions_of_bonding": 3, "is_polar": false, "nearest_neighbours_Å": {"Mn–Ge": 2.55, "Mn–Sn": 2.85, "Zr–Sn": 2.9}, "neighbours": {"Zr": "2 Sn at 2.90 Å, 6 Ge at 3.14 Å and 12 Mn at 3.38 Å", "Mn": "2 Ge at 2.55 Å, 4 Mn at 2.72 Å, 4 Sn (2 at 2.85 and 2 at 2.86 Å) and 2 Zr at 3.38 Å [distorted icosahedron]", "Sn1": "6 Mn at 2.85 Å and 9 Sn (3 at 3.14 and 6 at 3.47 Å)", "Sn2": "6 Mn at 2.86 Å, 1 Zr at 2.90 Å and 7 Sn (1 at 2.97 and 6 at 3.47 Å)", "Ge": "6 Mn at 2.55 Å, 3 Zr at 3.14 Å and 3 Ge at 3.14 Å"}, "lowest_mixture_of_other_formulas": [{"formula": "Mn3Sn2", "space_group": "Pnma", "share_of_atoms": 0.427, "formation_energy_eV_per_atom": -0.062, "structure_is_from": "the Materials Project"}, {"formula": "ZrMnGe", "space_group": "P-62m", "share_of_atoms": 0.231, "formation_energy_eV_per_atom": -0.711, "structure_is_by_analogy": true}, {"formula": "Mn5Ge3", "space_group": "P6_3/mcm", "share_of_atoms": 0.205, "formation_energy_eV_per_atom": -0.193, "structure_is_from": "the Materials Project"}, {"formula": "Sn", "share_of_atoms": 0.137}], "energy_above_that_mixture_meV_per_atom": 34}, "notes_on_the_results": {"notes": ["The formation energy is relative to ω-Zr (lower in r²SCAN than its usual form), antiferromagnetic δ-Mn (lower in r²SCAN than its usual form), grey Sn and diamond Ge.", "The relaxed crystal is itself among the listed phases, one built by analogy with a form of ScMn₆Sn₄Ge₂."]}, "run_times": {"relaxation_and_ground_state": ["The learned potential PET-OMat, first guess at the structure, which DFT may not use (13 atoms): 11 s on 4 vCPUs (AMD EPYC).", "r²SCAN single point, 4 runs (13 atoms, spin-polarised): from 37 s (75 k-points) to 62 s (294 k-points, light settings) on 4 vCPUs (AMD EPYC), summing to 3.5 min.", "r²SCAN relaxation, 4 runs (spin-polarised): from 18 s (13 atoms, 245 k-points, 6 steps) to 87 s (26 atoms, 147 k-points, 8 steps) on 16 vCPUs (AMD EPYC), summing to 2.9 min.", "r²SCAN single point, 9 runs (13 atoms): from 15 s (75 k-points, spin-polarised) to 42 s (320 k-points, spin-polarised, light settings) on 4 vCPUs (AMD EPYC), summing to 4.2 min.", "r²SCAN single point, 22 runs (spin-polarised): from 6 s (13 atoms, 245 k-points, light settings) to 64 s (26 atoms, 256 k-points, light settings) on 16 vCPUs (AMD EPYC), summing to 7.9 min.", "r²SCAN single point with band energies (26 atoms, 300 k-points, bands at 57 k-points, spin-polarised): 65 s on 16 vCPUs (AMD EPYC).", "r²SCAN single point with density of states (26 atoms, 54 k-points, 432-point k-mesh for the density of states, spin-polarised): 37 s on 16 vCPUs (AMD EPYC).", "r²SCAN+SOC single point with density of states (26 atoms, 54 k-points, 432-point k-mesh for the density of states): 1.8 min on 16 vCPUs (AMD EPYC).", "Together these used 4.3 vCPU-hours."]}}